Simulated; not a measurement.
{"formula": "KNpTiO5", "space_group": "C2/c", "property": "effective masses", "method": {"name": "r²SCAN without spin–orbit coupling or phonons, as the bare bands' conductivity masses, averaged over each edge's carriers at 300 K", "program": "The DFT code and BoltzTraP2 26.3.1"}, "notes": ["A carrier's mass is the harmonic mean over directions.", "The distance to the next band is the least at one k-point, among the states within 0.1 eV of the edge.", "A density-of-states mass is that of one band with both spins which would hold as many carriers.", "The moments are held in their order, which a real crystal may have lost at 300 K. Another order, even of nearly the same energy, can halve or double a heavy mass.", "In reality an actinide's 5f bands are much changed by spin–orbit coupling and by correlation, which are left out, so the figures for any edge that is made of them are only a rough guide.", "Coordinates of k are in the reciprocal axes of the conventional cell.", "The remaining notes are on the crystal's structure and ground state.", "A partly filled 5f shell has several states in r²SCAN, and a calculation can end in one that is up to 0.1 eV per atom above the lowest, with another gap and another ranking of the magnetic orders.", "The ground state's moments on neptunium are the spins alone, without the orbital moments that spin–orbit coupling brings. The real moments on neptunium, and their order, may be quite different, or they may vanish.", "r²SCAN puts the filled 5f levels of neptunium too high and the empty ones too low, so the real gap may be much wider than r²SCAN's, as it was by 1.5 to 2 eV in our tests of three dioxides.", "With spin–orbit coupling a gap in r²SCAN is usually too narrow, so it needn't be nearer the real one than the gap without.", "r²SCAN can choose the wrong magnetic order, or give one to a crystal that really has none."], "caution": "Some of these results are doubtful; see the notes after them.", "structure": {"cell": {"a": 7.463, "b": 9.729, "c": 7.929, "beta": 115.11}, "sites": [["K", "4e", 0, 0.3348, 0.25], ["Np", "4a", 0, 0, 0], ["Ti", "4e", 0, 0.6895, 0.25], ["O", "4e", 0, 0.0643, 0.25], ["O", "8f", 0.0911, 0.2, 0.6123], ["O", "8f", 0.1923, 0.4232, 0.9005]], "relaxed_in": "r²SCAN", "starting_structure": "a calculated one from the Alexandria database"}, "values": {"electron_mass_mₑ": 3.8, "electron_masses_by_direction_mₑ": {"at 4° from c": 1.5, "along b": 16, "at 4° from the normal to the bc plane": 26}, "electron_density_of_states_mass_mₑ": 3.6, "effective_density_of_conduction_states_at_300_K_per_cm3": 1.7e+20, "conduction_bottom_at": "Γ", "distance_to_the_next_conduction_band_of_its_spin_eV": 0.13, "distance_to_the_conduction_bottom_of_the_other_spin_eV": 0.68, "hole_mass_mₑ": 6.3, "hole_masses_by_direction_mₑ": {"at 10° from the normal to the bc plane": 3.5, "along b": 9.7, "at 10° from c": 12}, "hole_density_of_states_mass_mₑ": 5.3, "effective_density_of_valence_states_at_300_K_per_cm3": 3e+20, "valence_top_at": "near k = (0.19, 0, −0.32)", "distance_to_the_next_valence_band_of_its_spin_eV": 0.0, "distance_to_the_valence_top_of_the_other_spin_eV": 1.78}, "ground_state": {"method": "r²SCAN", "program": "dft", "energy_above_hull_meV_per_atom": 67, "magnetic_order": "ferromagnetic", "kind_of_order_is_decided_in_this_method": false}, "notes_on_the_results": {"notes": ["HSE06 puts the valence top at Γ, so the holes' masses may differ from these.", "The gap of these bands, 0.78 eV, is well under HSE06's, 2.73, so their edges may be other states than the real ones, or have other shapes.", "The remaining notes are on the crystal's structure and ground state.", "The magnetic order is undecided, since the lowest states are too close to rank with confidence.", "The gap depends on the order: in r²SCAN and on the same k-points, another state, with opposed spins and no net moment, has a gap that is 0.11 eV wider."], "on_the_method": {"known_error": "We have no test on magnets or on bands as narrow as its electrons' and holes', whose masses depend strongly on the functional, and whose real carriers often hop as small polarons."}}, "run_times": {"this_property": ["r²SCAN single point with band energies, 6 runs (16 atoms, 192 k-points, spin-polarised): from 86 s to 2.6 min (both of those: bands at 320 k-points) on 16 vCPUs, summing to 11 min.", "BoltzTraP2, band interpolation and Boltzmann transport (16 atoms, 6 bands, 420 irreducible k-points): 6 s on 4 vCPUs (AMD EPYC).", "Together these used 2.9 vCPU-hours."]}}